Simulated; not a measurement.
{"formula": "HfS2", "space_group": "P-3m1", "property": "dielectric response", "method": {"name": "r²SCAN perturbation theory for the field, and r²SCAN+rVV10 finite displacements for the vibrations, at 0 K", "program": "dft", "known_error": "In our tests against measurements, in r²SCAN, electronic permittivities over 5, in transition metals' compounds, were typically 16% too high (12 crystals), and static ones from 20 to 40 were 16% off (20, mostly measured at room temperature)."}, "notes": ["In our tests on crystals that have gaps under 1.5 eV and no Pb or Bi, the electronic permittivity was up to 40% off.", "The indices and the reflectance, at normal incidence, hold well below the gap and above the vibrations, and the polarisability is by Clausius and Mossotti's relation. A single permittivity is a mean over directions, and the single index and the reflectance follow from the mean electronic permittivity. The principal indices are listed lowest first, and the birefringence is their spread.", "Tensors have x along a and y in the plane of a and b, and a Born tensor is that of the atom at its site's listed position, with a row for each direction of the field.", "The listed frequencies are harmonic, at Γ and transverse, with each degenerate set given once. Stability away from Γ wasn't calculated.", "The values leave out spin–orbit coupling.", "The remaining notes are on the crystal's structure and ground state.", "A crystal with this formula and space group has been made, but this one began from another, predicted structure, and needn't have the same arrangement of atoms.", "The gap in r²SCAN+rVV10 is typically 20 to 30% too narrow, by our tests."], "caution": "The crystal's structure or ground state is in some doubt; see the notes after the results.", "structure": {"cell": {"a": 3.63, "c": 5.88}, "sites": [["Hf", "1a", 0, 0, 0], ["S", "2d", "1/3", "2/3", 0.2446]], "relaxed_in": "r²SCAN+rVV10", "starting_structure": "a guess, made by putting other elements into another crystal's structure, and relaxing or resizing it with learned potentials"}, "values": {"static_permittivity": 25.3, "electronic_permittivity": 7.51, "ionic_permittivity": 17.8, "refractive_index": 2.74, "principal_refractive_indices": [2.191, 2.978, 2.978], "birefringence": 0.787, "reflectance_below_the_gap": 0.217, "electronic_polarisability_Å3_per_formula_unit": 11.0, "static_permittivity_tensor": [[35.3, 0, 0], [0, 35.3, 0], [0, 0, 5.41]], "electronic_permittivity_tensor": [[8.87, 0, 0], [0, 8.87, 0], [0, 0, 4.8]], "born_charges_e": [{"site": "Hf", "mean": 4.98, "tensor": [[6.51, 0, 0], [0, 6.51, 0], [0, 0, 1.93]]}, {"site": "S", "mean": -2.49, "tensor": [[-3.25, 0, 0], [0, -3.25, 0], [0, 0, -0.97]]}], "infrared_active_frequencies_cm-1": [158, 310], "permittivity_that_each_adds": [17.6, 0.2], "other_optical_frequencies_cm-1": [264, 335], "highest_polar_longitudinal_frequency_cm-1": 329}, "measured": ["Measured: electronic permittivity 6.2 (CdI2 type, in the basal plane, 298 K, infrared reflectance).", "Measured: electronic permittivity 5.3 (CdI2 type, in the basal plane, 298 K, infrared reflectance).", "Measured: electronic permittivity 6.2 (in the basal plane).", "Measured: highest zone-centre phonon 337.4 cm⁻¹ (1T, single crystal, 300 K, Raman scattering).", "Measured: highest zone-centre phonon 336 cm⁻¹ (single crystal, Raman scattering).", "Measured: highest zone-centre phonon 340.2 cm⁻¹ (1T, 300 K, Raman scattering).", "Measured: refractive index 2.49.", "Measured: static permittivity 20.5 (CdI2 type, in the basal plane, 298 K, from oscillator fit to reflectance, infrared reflectance).", "Measured: static permittivity 23.1 (CdI2 type, in the basal plane, 298 K, from oscillator fit to reflectance, infrared reflectance).", "Measured: static permittivity 23.1 (in the basal plane, infrared reflectivity)."], "ground_state": {"method": "r²SCAN+rVV10", "program": "dft", "energy_above_hull_meV_per_atom": 0, "magnetic_order": "none"}, "notes_on_the_results": {"notes": ["Of the 17.8 that the ions add to the mean permittivity, 17.6 comes from the vibration at 158 cm⁻¹ (kinetic energy 74% S and 26% Hf). The polar vibrations' mean frequency, weighted by what each adds and taken over inverse squares, is 159 cm⁻¹.", "The lowest optical vibration's kinetic energy is 74% S and 26% Hf, and the highest one's 100% S.", "The structure's symmetry forbids piezoelectricity.", "The remaining notes are on the crystal's structure and ground state.", "The crystal's relaxation began in space group P-3m1 with 9 atoms in the primitive cell, and ended within 0.03 Å of a smaller cell in that group.", "Only estimates put some other structures of this formula higher, so one may still be lower. They rest on stored DFT results in the DFT code's r²SCAN, shifted by a fit to the scale of the DFT code's r²SCAN+rVV10. Only the shift depends on structures that a learned potential relaxed."]}, "run_times": {"this_property": ["r²SCAN+rVV10 finite-difference Γ-point phonons with their ground state (3 atoms, 288 k-points): 12 s on 4 vCPUs (AMD EPYC).", "r²SCAN DFPT permittivity and Born charges with their ground state (3 atoms, 288 k-points, 288-point k-mesh for the density and further k-points of its own for the field's response): 17 s on 4 vCPUs (AMD EPYC).", "Together these used 1.9 vCPU-minutes."]}}